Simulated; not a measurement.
{"formula": "SrAg2S2", "space_group": "P-3m1", "property": "lattice thermal conductivity", "of": {"temperature_K": 600}, "method": {"name": "the phonons' Boltzmann equation with three-phonon, four-phonon and isotope scattering, and wave-like tunnelling between branches, on forces from r²SCAN", "program": "The DFT code, phono3py 4.13 and FourPhonon 1.3, with our own scripts for the force constants", "known_error": "In our tests near 300 K, some in PBEsol, crystals that were too anharmonic for this method or had imaginary modes came out at 0.3 to 4 times the measured value."}, "notes": ["The crystal is taken as perfectly ordered, and any mixing of its elements on one kind of site, as in a solid solution, would usually lower the conductivity, and greatly if their masses differ widely.", "Wavevectors q are in the reciprocal axes of the conventional cell.", "The remaining notes are on the crystal's structure and ground state.", "r²SCAN puts Cu's and Ag's filled d levels too high, so such a compound's gap is typically 0.6 to 1.1 eV too narrow, and can close."], "caution": "Some of these results are doubtful; see the notes after them.", "structure": {"cell": {"a": 4.282, "c": 7.02}, "sites": [["Ag", "2d", "1/3", "2/3", 0.379], ["Sr", "1a", 0, 0, 0], ["S", "2d", "1/3", "2/3", 0.7603]], "relaxed_in": "r²SCAN", "starting_structure": "a calculated one from the Alexandria database"}, "values": {"conductivity_W_per_m_K": null}, "ground_state": {"method": "r²SCAN", "program": "dft", "energy_above_hull_meV_per_atom": 2, "magnetic_order": "none"}, "notes_on_the_results": {"notes": ["The conductivity isn't settled, since in displacements as large as thermal motion's at 600 K the cubic forces are 38.8% of the harmonic ones, and we trust force constants of the lattice at rest only up to 30%. The fitted force constants give no imaginary phonon.", "Its phonons' widths are on average 31.6% of their frequencies, counting none as over 100%, where we trust this perturbation theory only up to 8%. Without four-phonon scattering, whose calculated rates are unsure once they are so high, the mean width would be 14.0%. The solution itself came to 0.41 W/(m K), as a mean over directions. That and the figures below may be far off, and count as no values. In our tests, crystals that were too anharmonic mostly came out at 0.4 to 0.9 times their measured conductivities, but CuI at 4 times. The force constants were fitted to the forces in 114 randomly displaced supercells, with Born charges found by perturbation theory with r²SCAN.", "By direction, the solution came to 0.44 W/(m K) in the plane of a and b, and 0.35 along c.", "The heat capacity is 1.84 MJ/(m³ K). In displacements as large as classical thermal motion's, the cubic forces are 39% of the harmonic ones. The strongest bonds set that figure, which says little of a loosely held atom. Over all the modes, most of which carry little heat, the phonons' widths are on average 31.6% of their frequencies, and would be 14.0% without four-phonon scattering. Four-phonon collisions make 33% of the scattering of those that carry the heat.", "Half of the heat is carried by phonons below 33 cm⁻¹, and nine tenths below 138, in a spectrum that reaches 275 and whose widest gap runs from 147 to 171. Half is carried by free paths of over 3.6 nm, in modes that hold 0.60% of the heat capacity. Half is carried by phonons that are faster than 1.9 km/s, and half by those that live longer than 1.7 ps. These medians follow whichever modes still carry the heat, so more scattering can raise them.", "By frequency, in steps of 25 cm⁻¹ from zero, the shares of the heat are 37, 29, 3, 3, 13, 6, 0, 2 and 4%, with 2% above 225. By branch, counted from the lowest at each wavevector, the first 6 carry 19, 23, 24, 1, 1 and 0%, and the other 9 together 31%.", "These are the 8 modes with the largest shares of the heat on this mesh of 2,601 wavevectors, each with its number of equivalent wavevectors, its frequency, speed and lifetime, and their joint share: branch 3 at q = (1/17, 0, 0), ×6, 22 cm⁻¹, 4.0 km/s, 7.3 ps, 7.6%; branch 2 at q = (1/17, 0, 0), ×6, 12 cm⁻¹, 2.2 km/s, 17 ps, 5.5%; branch 1 at q = (0, 1/17, 1/9), ×6, 16 cm⁻¹, 2.1 km/s, 14 ps, 3.7%; branch 2 at q = (1/17, 0, 1/9), ×6, 16 cm⁻¹, 2.1 km/s, 14 ps, 3.7%; branch 3 at q = (0, 0, 1/9), ×2, 22 cm⁻¹, 4.0 km/s, 8.8 ps, 3.6%; branch 3 at q = (0, 1/17, 1/9), ×6, 29 cm⁻¹, 3.7 km/s, 4.0 ps, 3.2%; branch 3 at q = (1/17, 0, 1/9), ×6, 31 cm⁻¹, 3.8 km/s, 2.6 ps, 2.2%; branch 1 at q = (1/17, 0, 1/9), ×6, 14 cm⁻¹, 1.8 km/s, 8.2 ps, 1.6%. The modes nearest Γ also stand for the longer waves that the mesh misses, so their shares, and those of the lowest frequencies, depend on the mesh. The four-phonon rates are sampled at random, so the lifetime and share of a mode that is scattered mostly that way can be far off.", "It would be 47% higher without four-phonon scattering, the same with one isotope of each element, and the same by relaxation times, which treat every collision as resisting the flow. Tunnelling between modes gives 45% of it, or 0.18 W/(m K), which is left out of the shares of the heat above. Our own correction for the longest sound waves, which phono3py's mesh samples poorly, gives 8% of the conductivity. In grains of 100 nm, whose walls scatter every phonon, it is 0.38 W/(m K), or 93% as much. That includes 0.18 W/(m K) of tunnelling, which was calculated again with the walls' scattering added to the modes' widths. Of the heat in those grains, tunnelling aside, half is carried below 37 cm⁻¹ and nine tenths below 141, and the lowest three branches carry 63%. With tunnelling, the conductivity within such a grain is 0.41 W/(m K) along a, 0.41 along b and 0.33 along c. Tunnelling isn't calculated again for the mean values without four-phonon scattering and with one isotope of each element, but is held at 0.18 W/(m K).", "By the fitted force constants, the lowest optical mode at Γ is 65 cm⁻¹, moving the atoms mostly perpendicular to c, with 94% of its kinetic energy on Ag; and the lowest mode of the waves that double the cell, at A, is 38 cm⁻¹, moving the atoms mostly perpendicular to c, with 52% of its kinetic energy on Ag, 30% on Sr and 18% on S. Under 40 cm⁻¹ the fit can be off by tens of cm⁻¹, and can hide a weak instability. A mode can be low because its atoms are heavy, so these shares needn't show which atom is held most loosely.", "At 600 K its phonons are strongly damped. Heat then also shifts their frequencies, which is left out, and can change the value by a third or more.", "A separate calculation of its harmonic spectrum, by frozen waves, found no imaginary mode at its own wavevectors."]}, "run_times": {"this_property": ["Drawing of randomly displaced supercells: 1 s on 4 vCPUs (AMD EPYC).", "r²SCAN single point, 106 runs: from 8 s (20 atoms, 2×2×2 k-mesh) to 37 s (30 atoms, 12 k-points) on 4 vCPUs (AMD EPYC), summing to 32 min.", "r²SCAN single point, 12 runs (30 atoms): from 8 s to 19 s (both of those: 16 k-points) on 16 vCPUs, summing to 2.4 min.", "r²SCAN DFPT permittivity and Born charges with their ground state (5 atoms, 243 k-points, further k-points of its own for the field's response): 19 s on 16 vCPUs (AMD EPYC).", "phono3py and FourPhonon, phonon Boltzmann transport with three-phonon scattering and randomly sampled four-phonon processes, after a fit of force constants to given forces (5 atoms, 2,601 three-phonon q-points): 3.5 min on 16 vCPUs (AMD EPYC).", "Together these used 3.8 vCPU-hours."]}}